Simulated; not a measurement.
{"material": "amorphous SiO₂/largely crystalline HfO₂ with an oxide layer of 75% Dy and 25% B", "family": "dipole layers between amorphous silica and largely crystalline hafnia", "design": {"dopant": "Dy", "codopant": "B", "share": 25}, "added_cations_1e14_per_cm2": {"B": 1.81, "Dy": 5.44}, "method": "Learned potentials made this structure. NEP89 quenched the two films, and PET-MAD relaxed them, and then, with every mass set to 25 u, melted the middle of the stack at 5000 K, held it at 3200 K for 4.5 ps, cooled it to 1400 K in 9 ps and then to 100 K, and relaxed it. r²SCAN in our DFT code at 500 eV (PAW, Γ point, dipole correction) then relaxed it for up to 12 steps, towards 0.12 eV/Å. Atoms tagged 0 stayed where the potentials put them, and those tagged 2 moved as one body. The undoped stacks' and crystalline oxides' values were calculated beforehand in our DFT code, with the same PAW files. A threshold shift is the vacuum step of a blank, which is the same stack with a layer of HfO₂, less this stack's. The learned potential is poor for open 4f shells, so it melted Y in place of Dy, and only the DFT relaxation tells the two apart. There Dy is trivalent, with its 4f electrons held in the core, so their levels are left out of the gap.", "check_against_measurements": "This method missed its check: for six elements, differences between mean shifts were 0.32 V off, where 0.25 was allowed and predicting no change gives 0.44. That supports a large change's direction, and not its size. The other quantities are unchecked. No measured shift was compared for B. Measured with Dy alone, in other stacks: about −0.25 V from a 1 nm cap, of which an unknown share reached the interface (Van Elshocht et al., Journal of Vacuum Science and Technology B 27, 209, 2009).", "limits": "There is no silicon channel, gate metal or fixed charge, and the layer was put at the interface by hand. The potentials have no explicit long-range electrostatics. PET-MAD's energies favour large dipoles more than r²SCAN's do, so it probably exaggerates differences between layers. The slab's free faces can set its gap. The melt's height is fixed by an assumed volume for each oxide, which the added thickness mostly repeats.", "note": "This is one small glass. Its step scatters from glass to glass by 0.6 to 1.2 V, depending on the layer, so only the mean of many is a prediction. A state's shares are as our DFT code divides it among the atoms, and another division would give other shares.", "caution": "Some of these results are doubtful; see the notes after them.", "zero_of_the_shifts": "The blank only adds HfO₂ to HfO₂, which should shift nothing, yet its vacuum step lies 0.26 ± 0.05 V from that of the stack with no layer, for an unknown cause. So the zero of these shifts is unsure by about that much, and those from the blank were mostly more negative than the measured ones. This layer's mean shift is negative from the blank and positive from the stack with no layer, so the calculation doesn't show which way it moves a threshold.", "threshold_shift_of_all_cells_V": {"mean": -0.259, "standard_error": 0.069, "cells": 128, "mean_from_the_stack_with_no_layer": 0.006}, "r2SCAN": {"vacuum_step_hafnia_less_silica_eV": -1.993, "slab_gap_eV": 3.807, "highest_filled_state_shares": {"Si": 0.03, "O": 0.95, "Hf": 0.0, "Dy": 0.02, "B": 0.0}, "lowest_empty_state_shares": {"Si": 0.0, "O": 0.39, "Hf": 0.61, "Dy": 0.0, "B": 0.0}, "threshold_shift_V": 0.161, "largest_force_left_eV_per_angstrom": 0.184, "dopants": {"B": {"effective_coordination_number": 3.34, "oxygen_bond_angstrom": 1.414, "share_of_its_oxygens_on_Si": 0.33, "share_of_its_oxygens_on_Hf": 0.5}, "Dy": {"effective_coordination_number": 5.67, "oxygen_bond_angstrom": 2.284, "share_of_its_oxygens_on_Si": 0.48, "share_of_its_oxygens_on_Hf": 0.56}}, "Si_O_Si_bridges": 42, "oxygens_on_one_Si": 12, "O_O_bonds": 0}, "structure_from_the_learned_potentials": {"cell_angstrom": [10.5, 10.5, 29.0], "elements": "Si O O O O Si O Si O O O O O O O O Si O O O O Si Si O Si Si Si Si O O O O O O O O O Si O O O Si Si O O O Si O Si Si Si Si O O Si O O O O O O O Si Si O O Si Si O Si O O Hf O O O Hf O O Hf O Hf Hf Hf O O O Hf Hf Hf O O O O O O O O O O O Hf O Hf Hf O O O Hf Hf O Hf O Hf O O O O O Hf Hf O O O O O Hf O O O O Hf Hf O Hf O O O O O O O Hf Hf Dy Dy Dy Dy O O O Dy O O O O O O B B O O O Dy", "tags": "11111001100110100000000001110111011111111100100110011011011010110000000121211111112121121212121212212222112111111121222221222111221221112222122211111111111111111111", "positions_angstrom": [[2.592, 9.689, 10.878], [5.85, 4.901, 11.497], [6.466, 8.847, 14.331], [2.382, 8.118, 10.599], [4.011, 10.31, 10.386], [8.188, 0.898, 6.763], [1.486, 5.811, 5.114], [7.636, 7.942, 13.683], [10.44, 7.208, 11.164], [5.612, 6.841, 7.111], [10.018, 4.666, 8.374], [8.245, 3.331, 10.044], [0.656, 4.419, 13.947], [2.063, 1.444, 7.734], [9.038, 9.167, 10.032], [3.98, 1.221, 5.786], [5.26, 0.381, 6.356], [0.76, 6.857, 7.43], [5.217, 0.581, 7.957], [10.128, 4.132, 5.867], [8.543, 2.496, 7.09], [6.962, 6.324, 7.91], [1.515, 7.2, 6.024], [6.756, 0.891, 5.951], [4.861, 9.972, 9.065], [1.526, 6.768, 10.962], [9.579, 2.42, 10.533], [8.95, 1.292, 13.152], [9.312, 0.175, 5.789], [2.364, 2.607, 13.158], [8.158, 4.417, 12.2], [2.12, 1.601, 15.613], [3.102, 7.544, 6.237], [0.108, 9.633, 12.096], [7.673, 2.221, 13.665], [7.087, 6.511, 13.234], [6.298, 9.443, 9.674], [0.797, 3.077, 13.02], [1.547, 0.006, 9.972], [10.307, 1.702, 9.248], [6.982, 5.521, 9.407], [5.808, 5.57, 13.0], [1.259, 4.335, 5.828], [4.125, 8.691, 8.372], [1.567, 5.768, 9.68], [7.865, 5.227, 7.044], [2.407, 1.551, 6.104], [8.295, 8.445, 12.311], [7.733, 3.862, 13.693], [0.943, 5.465, 8.251], [9.067, 4.085, 7.123], [7.768, 9.166, 9.051], [6.149, 4.265, 13.988], [0.387, 9.993, 7.654], [9.61, 8.574, 11.403], [0.86, 9.694, 14.319], [1.448, 0.438, 5.408], [8.917, 1.295, 11.537], [2.13, 6.042, 12.214], [7.754, 7.709, 8.342], [0.227, 3.18, 11.462], [8.077, 10.421, 8.108], [7.324, 4.56, 10.721], [3.207, 2.158, 14.568], [0.643, 8.482, 5.471], [5.111, 9.277, 6.032], [0.287, 9.986, 6.03], [4.492, 8.036, 6.915], [2.027, 2.975, 5.37], [0.948, 0.635, 8.655], [1.867, 4.512, 7.331], [10.327, 1.939, 13.684], [8.421, 9.721, 22.347], [3.293, 0.89, 18.121], [4.54, 9.714, 23.833], [3.381, 2.683, 20.308], [10.01, 0.947, 19.561], [8.786, 4.533, 18.063], [6.558, 2.542, 16.686], [7.424, 2.87, 18.449], [3.761, 6.165, 16.43], [2.521, 5.969, 17.998], [0.586, 0.959, 23.444], [2.036, 9.817, 17.928], [7.306, 0.972, 22.064], [0.713, 6.249, 19.364], [0.569, 0.796, 17.83], [5.838, 0.967, 23.458], [7.484, 6.253, 18.18], [3.178, 6.205, 22.353], [3.32, 9.758, 20.273], [1.732, 9.707, 23.872], [8.64, 6.207, 20.198], [4.541, 6.208, 23.835], [3.743, 6.122, 20.038], [1.733, 6.204, 23.872], [8.237, 1.017, 18.592], [6.986, 6.22, 23.886], [1.736, 2.706, 23.871], [3.047, 7.994, 18.403], [4.591, 4.464, 21.87], [0.589, 7.958, 23.448], [4.587, 0.962, 21.872], [0.588, 4.457, 23.447], [9.677, 9.411, 15.43], [8.657, 2.902, 20.228], [4.544, 2.716, 23.827], [3.497, 4.175, 18.144], [7.354, 9.569, 18.295], [9.972, 7.927, 19.756], [0.559, 2.836, 19.38], [4.625, 4.196, 19.801], [5.827, 9.637, 16.929], [10.024, 4.504, 19.724], [9.834, 0.971, 21.86], [6.608, 6.337, 16.419], [9.838, 7.966, 21.865], [4.591, 7.957, 21.875], [9.791, 9.721, 23.818], [5.837, 4.467, 23.46], [8.424, 6.22, 22.353], [6.227, 7.611, 18.907], [7.309, 7.969, 22.067], [6.986, 2.718, 23.88], [6.983, 9.718, 23.877], [8.686, 9.594, 20.17], [4.454, 0.94, 19.757], [5.798, 9.957, 19.635], [2.06, 0.957, 22.056], [9.792, 6.215, 23.826], [8.295, 10.168, 16.555], [8.422, 2.721, 22.349], [3.177, 9.708, 22.354], [0.687, 8.69, 16.69], [4.524, 8.154, 19.777], [1.12, 4.879, 17.013], [9.835, 4.469, 21.864], [2.064, 7.956, 22.063], [7.308, 4.474, 22.069], [2.06, 4.456, 22.058], [5.838, 2.454, 19.614], [9.794, 2.717, 23.82], [5.839, 7.964, 23.462], [3.176, 2.709, 22.349], [10.137, 5.61, 15.492], [1.869, 2.636, 17.424], [5.338, 4.428, 16.221], [5.001, 7.944, 15.792], [0.702, 9.504, 19.516], [4.577, 1.308, 14.478], [8.563, 4.381, 14.926], [2.651, 5.5, 14.166], [3.582, 3.674, 15.173], [8.899, 7.682, 14.776], [1.417, 7.104, 15.099], [8.76, 7.901, 18.079], [4.607, 6.332, 13.711], [2.393, 9.966, 12.478], [1.138, 9.762, 13.006], [1.711, 8.279, 15.74], [2.895, 8.905, 15.989], [6.185, 4.699, 18.575], [8.626, 10.489, 14.018], [6.48, 0.598, 15.268]]}, "structure_after_r2SCAN": {"cell_angstrom": [10.5, 10.5, 29.0], "elements": "Si O O O O Si O Si O O O O O O O O Si O O O O Si Si O Si Si Si Si O O O O O O O O O Si O O O Si Si O O O Si O Si Si Si Si O O Si O O O O O O O Si Si O O Si Si O Si O O Hf O O O Hf O O Hf O Hf Hf Hf O O O Hf Hf Hf O O O O O O O O O O O Hf O Hf Hf O O O Hf Hf O Hf O Hf O O O O O Hf Hf O O O O O Hf O O O O Hf Hf O Hf O O O O O O O Hf Hf Dy Dy Dy Dy O O O Dy O O O O O O B B O O O Dy", "tags": "11111001100110100000000001110111011111111100100110011011011010110000000121211111112121121212121212212222112111111121222221222111221221112222122211111111111111111111", "positions_angstrom": [[2.574, 9.698, 10.852], [5.705, 4.782, 11.37], [6.251, 8.786, 14.071], [2.338, 8.153, 10.489], [4.008, 10.303, 10.394], [8.188, 0.898, 6.763], [1.486, 5.811, 5.114], [7.462, 7.875, 13.52], [10.472, 7.194, 11.196], [5.612, 6.841, 7.111], [10.018, 4.666, 8.374], [8.095, 3.278, 9.888], [0.446, 4.422, 13.649], [2.063, 1.444, 7.734], [9.071, 9.142, 9.978], [3.98, 1.221, 5.786], [5.26, 0.381, 6.356], [0.76, 6.857, 7.43], [5.217, 0.581, 7.957], [10.128, 4.132, 5.867], [8.543, 2.496, 7.09], [6.962, 6.324, 7.91], [1.515, 7.2, 6.024], [6.756, 0.891, 5.951], [4.861, 9.972, 9.065], [1.55, 6.782, 10.907], [9.422, 2.363, 10.357], [8.793, 1.209, 12.969], [9.312, 0.175, 5.789], [2.154, 2.567, 12.924], [8.007, 4.286, 12.096], [1.806, 1.362, 15.265], [3.102, 7.544, 6.237], [0.028, 9.647, 12.059], [7.47, 2.07, 13.492], [6.932, 6.429, 13.064], [6.301, 9.446, 9.672], [0.594, 3.056, 12.786], [1.536, 0.095, 10.019], [10.229, 1.656, 9.13], [6.922, 5.534, 9.386], [5.665, 5.462, 12.864], [1.259, 4.335, 5.828], [4.125, 8.691, 8.372], [1.582, 5.758, 9.66], [7.865, 5.227, 7.044], [2.407, 1.551, 6.104], [8.227, 8.33, 12.183], [7.561, 3.709, 13.57], [0.943, 5.465, 8.251], [9.067, 4.085, 7.123], [7.769, 9.163, 9.038], [5.99, 4.145, 13.844], [0.387, 9.993, 7.654], [9.582, 8.531, 11.356], [0.748, 9.308, 14.245], [1.448, 0.438, 5.408], [8.763, 1.228, 11.356], [2.246, 6.056, 12.098], [7.754, 7.709, 8.342], [0.052, 3.163, 11.247], [8.077, 10.421, 8.108], [7.191, 4.48, 10.622], [2.938, 1.999, 14.316], [0.643, 8.482, 5.471], [5.111, 9.277, 6.032], [0.287, 9.986, 6.03], [4.492, 8.036, 6.915], [2.027, 2.975, 5.37], [0.948, 0.635, 8.655], [1.867, 4.512, 7.331], [10.129, 1.939, 13.486], [8.087, 9.588, 22.029], [2.887, 0.8, 17.821], [4.206, 9.581, 23.516], [3.023, 2.557, 20.001], [9.702, 0.743, 19.173], [8.438, 4.4, 17.78], [6.236, 2.4, 16.4], [7.084, 2.741, 18.163], [3.483, 6.038, 16.183], [2.18, 5.865, 17.705], [0.252, 0.827, 23.126], [1.745, 9.647, 17.519], [6.972, 0.839, 21.746], [0.377, 6.092, 19.065], [0.13, 0.564, 17.326], [5.504, 0.834, 23.14], [7.18, 6.13, 17.885], [2.844, 6.072, 22.035], [2.976, 9.629, 19.966], [1.398, 9.574, 23.554], [8.322, 6.079, 19.885], [4.207, 6.076, 23.517], [3.405, 6.003, 19.737], [1.399, 6.072, 23.554], [7.883, 0.886, 18.354], [6.652, 6.088, 23.568], [1.402, 2.573, 23.553], [2.724, 7.875, 18.106], [4.257, 4.332, 21.552], [0.255, 7.825, 23.131], [4.253, 0.829, 21.554], [0.254, 4.325, 23.13], [9.404, 9.412, 15.414], [8.283, 2.831, 19.933], [4.21, 2.584, 23.509], [3.108, 4.052, 17.87], [6.971, 9.419, 18.044], [9.657, 7.783, 19.439], [0.175, 2.632, 18.968], [4.269, 4.067, 19.482], [5.456, 9.506, 16.662], [9.674, 4.337, 19.408], [9.5, 0.839, 21.542], [6.299, 6.252, 16.148], [9.504, 7.833, 21.547], [4.257, 7.824, 21.557], [9.457, 9.588, 23.5], [5.503, 4.334, 23.142], [8.09, 6.088, 22.035], [5.932, 7.484, 18.661], [6.975, 7.836, 21.75], [6.652, 2.586, 23.562], [6.649, 9.586, 23.559], [8.351, 9.431, 19.862], [4.069, 0.825, 19.445], [5.427, 9.841, 19.342], [1.726, 0.824, 21.738], [9.458, 6.083, 23.508], [7.876, 10.08, 16.332], [8.088, 2.589, 22.031], [2.843, 9.575, 22.037], [0.409, 8.44, 16.414], [4.195, 8.033, 19.472], [0.814, 4.784, 16.66], [9.501, 4.336, 21.546], [1.73, 7.823, 21.745], [6.974, 4.341, 21.751], [1.726, 4.324, 21.74], [5.463, 2.321, 19.277], [9.46, 2.584, 23.502], [5.505, 7.832, 23.144], [2.842, 2.576, 22.032], [9.908, 5.645, 15.168], [1.529, 2.511, 17.032], [5.055, 4.333, 15.987], [4.688, 7.833, 15.464], [0.361, 9.388, 19.153], [4.31, 1.186, 14.166], [8.412, 4.216, 14.788], [2.462, 5.348, 14.039], [3.262, 3.451, 15.079], [8.662, 7.67, 14.677], [1.244, 6.984, 14.744], [8.45, 7.787, 17.762], [4.471, 6.171, 13.64], [2.327, 9.842, 12.479], [1.065, 9.604, 12.945], [1.402, 8.298, 15.213], [2.627, 8.833, 15.693], [5.842, 4.582, 18.261], [8.572, 10.397, 13.849], [6.174, 0.493, 15.006]]}, "notes_on_the_results": {"known_limit": "Where our DFT code holds a lanthanide's 4f shell in the core, it uses pslibrary's PAW files with an added f projector. That projector was set by agreement with VASP, so a repeat in VASP isn't wholly independent. "}, "run_times": ["melt and quench of 2 cells with the learned potential PET-MAD, 64 runs (164 atoms): 3,274 to 5,510 s each on 4 vCPUs (AMD EPYC).", "r²SCAN relaxation in our DFT code, 128 runs (164 atoms): 138 to 979 s each on 16 vCPUs (AMD EPYC, Intel Xeon).", "HSE06 single point in our DFT code, 4 runs (164 atoms): 504 to 807 s each on 16 vCPUs (AMD EPYC)."]}